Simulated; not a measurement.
{"title": "A matched pair for the selective deposition of Ru: Ru(EtCp)₂, with CF₃C₂H₄SH as the inhibitor, on TiN(100) and on Si₃N₄", "precursor": "Ru(EtCp)₂ [bis(ethylcyclopentadienyl)ruthenium]", "inhibitor": "CF₃C₂H₄SH [3,3,3-trifluoropropanethiol]", "series": ["Selective deposition: Ru(EtCp)₂ [bis(ethylcyclopentadienyl)ruthenium], after each inhibitor, on two surfaces. The first is bare TiN(100), and the second is amorphous Si₃N₄ with 4.3 NH₂ and 4.3 NH per nm²"], "method": "Plane-wave PAW DFT, on periodic slabs. Learned potentials quenched any glass and proposed the poses and paths, and r²SCAN+rVV10 refined the lowest, so it gives the structures, bond lengths and charges. The other functionals' energies are single points on those structures, with hybrids only where the slab has a gap. A lower pose or path may exist, and only a few sorts of first reaction were searched. On a layer those were up to three sorts at what is left of the surface, and one attack on the inhibitor.", "known_errors": "Such calculations failed our test of whether they predict a measured selectivity. A kinetic rule, which we fixed beforehand, turned their energies into a call of growth on one surface, on the other, or with no selectivity. It was right for 22 of 50 published cases (44%), where always saying “no selectivity” is right for 25. Of the 25 selective cases it got 6 and had 3 backwards, and it called 9 of the other 25 selective. Where all the functionals agreed it was right for 19 of 38. On 24 further cases it got 11, as does that same guess. This tests the slabs, the energies and that rule together, and says nothing of any one energy's accuracy. The simpler comparisons of rates that are given here weren't tested themselves, and neither they nor the methods' agreement should be read as a forecast of whether or where a film grows. Each surface is one small, ideal patch, which is taken to stay as it is. A rate is that of the most reactive site that was found, however scarce, so a face with few such sites can seem as reactive as one with many. Steps, grain boundaries, dirt, later reactions, the precursor's decomposition in the gas and the growth of nuclei are left out, so a ratio of first steps' rates isn't a film's selectivity. This method's transition states missed our check against measurements: r²SCAN+rVV10 put 18 of 19, mostly of small molecules on silicon and metals, lower against the gas than experiments do, and was off by 0.38 eV on average (76% of their mean size, or 3.7 decades in a rate at 250 °C), and rev-vdW-DF2 by 0.30 eV (59%). A second check judged r²SCAN+rVV10's mean errors by pass marks that we fixed beforehand. Its measurements are mostly of small molecules, and its desorptions mostly of weakly bound ones, near 200 K. The 55 free-energy barriers to desorption from metals were 22% off, mostly too high, which passes, but is no better than guessing one value for all (rev-vdW-DF2 was 30% off, mostly too low, and misses). Without Au and Ag r²SCAN+rVV10's error is 32%, which would miss. The 31 on bare oxides and graphite were 18% off, which passes (rev-vdW-DF2 was 29% off, and misses). The 20 prefactors of desorption were 1.5 decades off, mostly too high, which only just passes, but is no better than guessing one value for all. The 16 free-energy barriers to a first reaction on metals were 26% off, mostly too low, which misses (rev-vdW-DF2 was 26% off, mostly too low, and misses). The 14 free-energy barriers to a layer's decomposition on metals were 51% off, mostly too high, which misses, and is no better than guessing one value for all (rev-vdW-DF2 was 50% off, and misses). The worst was four times too high, in a perfect layer that left its fragments no free site, and 3 more layers gave no value. The 10 chances that a precursor reacts at a collision were 4.2 decades off, too high in 8, which misses, and is no better than guessing one value for all (rev-vdW-DF2 was 4.0 decades off, too high in 8, and misses). About half of those references are our estimates from the dose that saturates a face, whereas the calculation is for its best site. The 12 chances that H₂ or CH₄ reacts at a collision with a metal were 1.6 decades off, too high in 12, which passes (rev-vdW-DF2 was 1.0 decades off, too high in 10, and passes). The 43 full layers' densities were 27% off, which misses. On metals the outcome was right for 42 of 43 molecules that react on heating, and 18 of 27 that leave whole, which misses. Another 5 of its slowest cases hadn't ended. No rate was checked for a precursor of Mo, Ru or Hf, on a native oxide, or for any precursor on a layer. The Si₃N₄ slab isn't in its lowest form. The values here count from the slab as it was prepared, unless they say otherwise.", "definitions": "Energies are electronic ones, in eV, with no zero-point term. A binding energy, a top and a reaction energy count from the surface and the molecule apart, and are negative where they lie lower. A reaction's top is its highest saddle, or what stands in for one, and its products may lie higher still. Its barrier is that top above the whole molecule's bound state, as it's given. No barrier was searched between that state and the gas or a path's start, so the desorption barrier is taken as the binding's size. A reaction's values are those of the site where its path was followed, and its product may lie lower at another. A table of the fastest reaction's rates takes each method's own fastest at each temperature. But on a layer each reaction's way in from the gas was followed too, and gives the top where it's the harder step. A layer's loss counts from the intact layer, with any co-reactant apart. It's that of one of the better-held molecules, so a weaker one may go sooner, and the last ones later. A method that has no value for it is given r²SCAN+rVV10's in the fates. Those and the uptakes are a freshly dosed layer's, before any co-reactant. A star marks what is bound to the surface, and ·H a molecule or ligand that has taken up a hydrogen.", "rates": {"about": "Rates are by transition-state theory, from each named method's energies on r²SCAN+rVV10's structures, with a value for each temperature. The spread is the range of the methods' logarithms. rev-vdW-DF2 and optB88-vdW are close kin, so their agreement shows little. Gases are ideal, with their translation, rigid rotation, symmetry number and spin. Calculated vibrations are r²SCAN+rVV10's harmonic ones, of the whole molecule and of the surface's light atoms that it engages. A small imaginary one counts as real, and any under 50 cm⁻¹ is raised to that. Estimated vibrations come from a rule of ours, which turns a gas's rigid motions into soft vibrations and is fitted to calculated ones, so their prefactors are only typical ones. On 919 calculated states, most of them outside that fit, it misses the free energy's thermal part by 12% on average (about 13-fold in a rate at 280 °C), and by far more with bulky ligands, so it's shifted to match a like calculated state where there is one. For a bulky precursor that is bonded or reacting on an insulator's layer, that shift instead comes from fits of ours to how tightly its structure is held, made on about 4,000 calculated states. With each face left out in turn, they miss those states' thermal part by 5% on average (about threefold in a rate at 250 °C). They're less sure in the most crowded states, and at a top that is no saddle. On a conductor's layer the same fits are used, and are less sure, since they were made on insulators. They're corrected there by half of their mean miss on the clean face, for that precursor or else for others. Every site is taken to cover 0.2 nm², to match the calculated one, to ignore its neighbours and to trap each molecule that strikes it while it's empty. Desorption follows from that by detailed balance. “At once” marks a constant over kT/h, about 10¹³ s⁻¹, where this theory fails and no spread is given. A reaction's rate is how fast an unreacted site is converted for good, if that were its only reaction. A product can fall back until its by-product leaves, or until a further step uses it up, which is assumed to take a second. Only the time that a site spends unreacted is counted, so a rate can exceed that step's. A layer's group that leaves as a molecule counts as lost only once it's in the gas. An H atom that splits off an arriving molecule on a metal is assumed not to return. The rate includes the wait for a molecule, so it can't exceed the collisions, and methods that all reach that limit may still differ on the barrier. Tunnelling, other conformers and a weakly bound molecule's free gliding are left out, so the spread isn't the whole error. These are single steps on an ideal face, and not rates of growth.", "celsius": [150, 250, 350], "pressures_Pa": {"precursor": 10, "inhibitor": 100}}, "surfaces": {"TiN(100)": {"is": "bare TiN(100)", "work_function_eV": {"r²SCAN+rVV10": 2.79}}, "Si₃N₄": {"is": "amorphous Si₃N₄ with 4.3 NH₂ and 4.3 NH per nm²", "note": "This is one patch of 1.2 nm² of one glass, whose sites differ from each other and from other patches'. Its top has tetrahedra that share an edge, which may be unusually reactive.", "slab's_band_edges_from_the_vacuum_eV": {"r²SCAN+rVV10": {"highest_filled": -4.53, "lowest_empty": -0.76}, "HSE06-D3(BJ)": {"highest_filled": -5.15, "lowest_empty": -0.75}}}}, "precursor_on_the_clean_surfaces": {"TiN(100)": {"cell": "1.16 nm², 104 atoms before the gas, 3×3 k-points and 510 eV", "doubts": ["Some of these results are doubtful; see the notes after them."], "whole_molecule": {"held_by": "no bond or hydrogen bond, going by distances", "shortest_distances_Å": {"its C to the face's Ti": 2.78}, "bader_charge_of_the_bound_molecule_e": -0.08, "binding_energy_eV": {"r²SCAN+rVV10": -1.09, "rev-vdW-DF2": -0.86, "optB88-vdW": -1.1, "spread": "0.24 eV (22%)"}, "vibrations": "calculated", "desorption": {"log10_prefactor_per_second_at_250_C": 17.9, "log10_rate_constant_per_second": {"r²SCAN+rVV10": [5.9, 8.2, 9.8], "rev-vdW-DF2": [8.6, 10.4, 11.6], "optB88-vdW": [5.8, 8.2, 9.7], "spread": [2.8, 2.2, 1.9]}}}, "fastest_reaction_by_r²SCAN+rVV10_at_250_C": {"equation": "Ru(EtCp)₂ → C₁₄H₁₇Ru* + H*, by C–H scission, on the face's metal atoms", "doubts": ["Some of these results are doubtful; see the notes after them."], "sort": "scission of one of its C–H bonds on the face's metal atoms", "lengths_at_its_top_Å": {"C–H, parting": 2.07}, "bader_charge_of_the_gas's_atoms_at_its_end_e": -1.14, "reaction_energy_eV": {"r²SCAN+rVV10": -0.68, "rev-vdW-DF2": -0.2, "optB88-vdW": -0.58, "spread": "0.48 eV (71%)"}, "vibrations": "calculated", "log10_prefactor_per_second_at_250_C": 13.2, "notes_on_the_results": {"doubts": ["By r²SCAN+rVV10 at 250 °C its H could return within a second, so its rate holds only if that H is carried off.", "On its path the molecule comes near its periodic image, so the values include that contact.", "Its reaction energy is that of a lower form of the product, to which no way was calculated."]}}, "other_reactions": [{"equation": "Ru(EtCp)₂ → C₁₄H₁₇Ru* + H*, by C–H scission, with the H going to the face's N", "doubts": ["Some of these results are doubtful; see the notes after them."], "r²SCAN+rVV10": {"reaction_energy_eV": -0.38}, "notes_on_the_results": {"doubts": ["At 250 °C its product mostly falls back.", "On its path the molecule comes near its periodic image, so the values include that contact."]}}, {"equation": "Ru(EtCp)₂ → Ru(EtCp)* + EtCp*", "r²SCAN+rVV10": {"reaction_energy_eV": -1.98}}], "notes_on_the_results": {"doubts": ["The program warned of the electronic state or energy of the bound molecule (density in vacuum)."]}}, "Si₃N₄": {"cell": "1.16 nm², 105 atoms before the gas, 1×1 k-points and 510 eV", "doubts": ["Some of these results are doubtful; see the notes after them."], "whole_molecule": {"held_by": "no bond or hydrogen bond, going by distances", "shortest_distances_Å": {"its H to the face's Si": 2.65}, "bader_charge_of_the_bound_molecule_e": -0.01, "binding_energy_eV": {"r²SCAN+rVV10": -0.91, "rev-vdW-DF2": -0.8, "optB88-vdW": -1.08, "HSE06-D3(BJ)": -1.05, "ωB97M-V": -1.04, "spread": "0.28 eV (31%)"}, "vibrations": "calculated", "desorption": {"log10_prefactor_per_second_at_250_C": 17.6, "log10_rate_constant_per_second": {"r²SCAN+rVV10": [8.0, 9.8, 11.0], "rev-vdW-DF2": [9.3, 10.9, 12.0], "optB88-vdW": [6.0, 8.2, 9.7], "HSE06-D3(BJ)": [6.3, 8.5, 9.9], "ωB97M-V": [6.5, 8.6, 10.0], "spread": [3.3, 2.7, 2.3]}}}, "fastest_reaction_by_r²SCAN+rVV10_at_250_C": {"equation": "N–H* + Ru(EtCp)₂ → N–Ru(EtCp)* + EtCpH", "doubts": ["Some of these results are doubtful; see the notes after them."], "sort": "exchange of its EtCp with the face's N–H", "lengths_at_its_top_Å": {"N–H, parting": 1.43, "H–C, forming": 1.29, "Ru–N, forming": 2.11}, "reaction_energy_with_the_by_product_in_the_gas_eV": {"r²SCAN+rVV10": 1.74, "rev-vdW-DF2": 1.67, "optB88-vdW": 1.47, "HSE06-D3(BJ)": 1.69, "ωB97M-V": 1.82, "spread": "0.35 eV (20%)"}, "desorption_barrier_of_the_by_product_eV": {"r²SCAN+rVV10": 0.66, "rev-vdW-DF2": 0.56, "optB88-vdW": 0.74, "HSE06-D3(BJ)": 0.54, "ωB97M-V": 0.48, "spread": "0.26 eV (39%)"}, "vibrations": "calculated", "log10_prefactor_per_second_at_250_C": 12.3, "notes_on_the_results": {"doubts": ["A stretch of its way has no located saddle, and a higher one may lie there.", "A path with a saddle 0.18 eV lower was passed over, for its poorer product or its other stages."]}}, "notes_on_the_results": {"doubts": ["The bound molecule comes within 2.7 Å of its periodic image, so its energy includes that contact."]}}}, "inhibitor_on_the_clean_surfaces": {"TiN(100)": {"cell": "1.16 nm², 104 atoms before the gas, 3×3 k-points and 570 eV", "whole_molecule": {"held_by": "1 bond between its S and the face's Ti", "shortest_distances_Å": {"its S to the face's Ti": 2.68}, "bader_charge_of_the_bound_molecule_e": -0.07, "binding_energy_eV": {"r²SCAN+rVV10": -0.99, "rev-vdW-DF2": -0.82, "optB88-vdW": -0.97, "spread": "0.17 eV (17%)"}, "vibrations": "calculated", "desorption": {"log10_prefactor_per_second_at_250_C": 17.8, "log10_rate_constant_per_second": {"r²SCAN+rVV10": [7.1, 9.2, 10.5], "rev-vdW-DF2": [9.1, 10.8, 11.9], "optB88-vdW": [7.4, 9.4, 10.7], "spread": [2.0, 1.6, 1.4]}}}, "fastest_reaction_by_r²SCAN+rVV10_at_250_C": {"equation": "CF₃C₂H₄SH → C₃H₄F₃S* + H*, by S–H scission, with the H going to the face's N", "doubts": ["Some of these results are doubtful; see the notes after them."], "sort": "scission of its S–H bond at the face's N", "lengths_at_its_top_Å": {"S–H, parting": 1.52, "H–N, forming": 1.51}, "bader_charge_of_the_gas's_atoms_at_its_end_e": -0.31, "vibrations": "calculated and estimated", "log10_prefactor_per_second_at_250_C": 13.2, "notes_on_the_results": {"doubts": ["By r²SCAN+rVV10 at 250 °C its H could return within a second, so its rate holds only if that H is carried off."]}}, "other_reactions": [{"equation": "CF₃C₂H₄SH → C₃H₄F₃S* + H*, by S–H scission, on the face's metal atoms"}, {"equation": "CF₃C₂H₄SH → C₃H₄F₃S* + H*, by C–H scission, with the H going to the face's N", "doubts": ["Some of these results are doubtful; see the notes after them."], "notes_on_the_results": {"doubts": ["At 250 °C its product mostly falls back.", "Its reaction energy is that of a lower form of the product, to which no way was calculated."]}}]}, "Si₃N₄": {"cell": "1.16 nm², 105 atoms before the gas, 1×1 k-points and 570 eV", "whole_molecule": {"held_by": "1 hydrogen bond between its H and the face's N and 1 hydrogen bond between its S and the face's H", "shortest_distances_Å": {"its H to the face's N": 2.03, "its S to the face's H": 2.59}, "bader_charge_of_the_bound_molecule_e": -0.05, "binding_energy_eV": {"r²SCAN+rVV10": -0.79, "rev-vdW-DF2": -0.72, "optB88-vdW": -0.88, "HSE06-D3(BJ)": -0.86, "ωB97M-V": -0.78, "spread": "0.16 eV (20%)"}, "vibrations": "calculated", "desorption": {"log10_prefactor_per_second_at_250_C": 17.6, "log10_rate_constant_per_second": {"r²SCAN+rVV10": [9.3, 10.9, 12.0], "rev-vdW-DF2": [10.1, 11.6, 12.5], "optB88-vdW": [8.3, 10.1, 11.2], "HSE06-D3(BJ)": [8.4, 10.2, 11.4], "ωB97M-V": [9.5, 11.0, 12.1], "spread": [1.8, 1.5, 1.3]}}}, "fastest_reaction_by_r²SCAN+rVV10_at_250_C": {"equation": "NH₂* + CF₃C₂H₄SH → C₃H₄F₃S* + NH₃", "sort": "condensation of its S–H with the face's N–H group", "lengths_at_its_top_Å": {"S–H, parting": 2.39, "H–N, forming": 1.02, "Si–S, forming": 2.79}, "reaction_energy_with_the_by_product_in_the_gas_eV": {"r²SCAN+rVV10": -0.35, "rev-vdW-DF2": -0.35, "optB88-vdW": -0.44, "HSE06-D3(BJ)": -0.45, "ωB97M-V": -0.36, "spread": "0.10 eV (29%)"}, "desorption_barrier_of_the_by_product_eV": {"r²SCAN+rVV10": 0.54, "rev-vdW-DF2": 0.51, "optB88-vdW": 0.57, "HSE06-D3(BJ)": 0.55, "ωB97M-V": 0.54, "spread": "0.06 eV (11%)"}, "vibrations": "calculated", "log10_prefactor_per_second_at_250_C": 11.7}, "other_reactions": [{"equation": "CF₃C₂H₄SH → C₃H₄F₃S* + H*, by S–H scission, opening one of the face's Si–N bonds", "notes_on_the_results": {"doubts": ["At 250 °C its product mostly falls back."]}}]}}, "inhibitor_layers": {"TiN(100)": {"form": "a layer of C₃H₄SF₃ from CF₃C₂H₄SH, held by S–Ti bonds (CF₃C₂H₄SH → C₃H₄SF₃* + ½ H₂)", "doubts": ["Some of these results are doubtful; see the notes after them."], "molecules_in_the_cell": 10, "molecules_per_nm2": 5.6, "height_Å": 6.5, "bonds_to_the_face": {"S–Ti": {"for_each_molecule": 2.0, "mean_Å": 2.61}}, "share_of_the_face_hidden_from_above": 1.0, "widest_opening_from_above_Å": 0.0, "widest_opening_with_one_missing_Å": 1.2, "energy_of_adding_the_first_eV": {"r²SCAN+rVV10": -1.69, "rev-vdW-DF2": -1.35, "optB88-vdW": -1.58, "spread": "0.34 eV (20%)"}, "loss_by_heat": {"equation": "C₃H₄F₃S* → C₃H₄F₃* + S*", "doubts": ["Like thiolates on this face pass their alkyl to a neighbour's S, over far lower tops. No such path was calculated here, so the layer may go sooner than this.", "Some of these results are doubtful; see the notes after them."], "reaction_energy_eV": {"r²SCAN+rVV10": 2.29, "rev-vdW-DF2": 2.46, "optB88-vdW": 2.33, "spread": "0.17 eV (7%)"}, "vibrations": "calculated and estimated", "notes_on_the_results": {"doubts": ["By r²SCAN+rVV10 at 250 °C its product mostly falls back, so its rate of crossing is an upper limit on its decomposing by this path.", "Bonds other than its own changed too, and the energies include that.", "In C₃H₄F₃S* → C₃H₄F₃* + S* nothing was followed to the gas. Its products lie where the path ended, which may be far above their lowest places. So the molecule may decompose nearly as fast as it crosses that top.", "The layer is crowded, in that its weakest molecule gains 0.6 eV less than a lone one in r²SCAN+rVV10. Any one molecule's loss can relieve that, so a fast loss may only thin the layer."]}}, "notes_on_the_results": {"doubts": ["The program warned of the cell with 5 molecules (density in vacuum).", "The program warned of the cell with 6 molecules (density in vacuum).", "The program warned of the cell with 7 molecules (density in vacuum).", "The program warned of the cell with 8 molecules (density in vacuum).", "The program warned of the cell with 9 molecules (density in vacuum).", "The program warned of the cell with 10 molecules (density in vacuum).", "The program warned of the cell with 11 molecules (density in vacuum)."]}}, "Si₃N₄": {"form": "a layer of C₃H₄SF₃ from CF₃C₂H₄SH, held by S–Si bonds, in place of some of the face's NH₂ (CF₃C₂H₄SH + NH₂* → C₃H₄SF₃* + NH₃)", "molecules_in_the_cell": 4, "molecules_per_nm2": 3.4, "height_Å": 4.1, "bonds_to_the_face": {"S–Si": {"for_each_molecule": 1.0, "mean_Å": 2.15}}, "share_of_the_face_hidden_from_above": 0.9, "widest_opening_from_above_Å": 1.9, "widest_opening_with_one_missing_Å": 4.4, "face's_protons_left_in_the_cell": {"N–H": 7}, "energy_of_adding_the_first_eV": {"r²SCAN+rVV10": -0.42, "rev-vdW-DF2": -0.42, "optB88-vdW": -0.51, "HSE06-D3(BJ)": -0.56, "ωB97M-V": -0.43, "spread": "0.14 eV (33%)"}, "loss_by_heat": {"equation": "C₃H₄F₃S* → C₃H₃F₃ + S* + H*", "doubts": ["Some of these results are doubtful; see the notes after them."], "reaction_energy_with_the_by_product_in_the_gas_eV": {"r²SCAN+rVV10": 1.6, "rev-vdW-DF2": 1.46, "optB88-vdW": 1.62, "HSE06-D3(BJ)": 1.61, "ωB97M-V": 1.63, "spread": "0.17 eV (11%)"}, "vibrations": "calculated", "notes_on_the_results": {"doubts": ["The layer is crowded, in that its weakest molecule gains 0.5 eV less than a lone one in r²SCAN+rVV10. Any one molecule's loss can relieve that, so a fast loss may only thin the layer."]}}, "notes_on_the_results": {"doubts": ["By r²SCAN+rVV10 this form wouldn't be taken up in 100 s at 100 Pa and then stay for a second, between 100 and 300 °C, so the layer may not form."]}}}, "precursor_on_a_full_layer": {"TiN(100)": {"cell": "1.78 nm², with 270 atoms in the slab and its layer, 2×2 k-points and a cutoff of 570 eV", "not_searched": ["The clean face's reaction Ru(EtCp)₂ → Ru(EtCp)* + EtCp* wasn't searched here.", "The clean face's reaction Ru(EtCp)₂ → C₁₄H₁₇Ru* + H*, by C–H scission, with the H going to the face's N wasn't searched here."], "whole_molecule": {"held_by": "no bond or hydrogen bond, going by distances", "shortest_distances_Å": {"its H to an inhibitor's F": 2.54}, "height_of_its_Ru_above_the_undisturbed_layer's_highest_heavy_atom_Å": 3.6, "bader_charge_of_the_bound_molecule_e": 0.3, "binding_energy_eV": {"r²SCAN+rVV10": -0.69, "rev-vdW-DF2": -0.63, "optB88-vdW": -0.94, "spread": "0.31 eV (45%)"}, "vibrations": "estimated", "desorption": {"log10_prefactor_per_second_at_250_C": 18.2, "log10_rate_constant_per_second": {"r²SCAN+rVV10": [11.3, 12.7, "at once"], "rev-vdW-DF2": [12.0, "at once", "at once"], "optB88-vdW": [8.4, 10.3, 11.6], "spread": [3.6, null, null]}}}}, "Si₃N₄": "It wasn't calculated, since this layer isn't shown to stay at any of these temperatures, by any of the methods."}, "precursor_on_a_layer_with_one_molecule_missing": {"TiN(100)": {"cell": "1.78 nm², with 259 atoms in the slab and its layer, 2×2 k-points and a cutoff of 570 eV", "not_searched": ["The clean face's reaction Ru(EtCp)₂ → Ru(EtCp)* + EtCp* wasn't searched here.", "The clean face's reaction Ru(EtCp)₂ → C₁₄H₁₇Ru* + H*, by C–H scission, with the H going to the face's N wasn't searched here.", "The products of scission of one of its C–H bonds on the face's metal atoms didn't keep their bonds as DFT relaxed them."], "whole_molecule": {"held_by": "no bond or hydrogen bond, going by distances", "shortest_distances_Å": {"its H to an inhibitor's F": 2.41}, "height_of_its_Ru_above_the_undisturbed_layer's_highest_heavy_atom_Å": 2.3, "bader_charge_of_the_bound_molecule_e": 0.23, "binding_energy_eV": {"r²SCAN+rVV10": -0.72, "rev-vdW-DF2": -0.61, "optB88-vdW": -0.95, "spread": "0.34 eV (47%)"}, "vibrations": "estimated", "desorption": {"log10_prefactor_per_second_at_250_C": 18.2, "log10_rate_constant_per_second": {"r²SCAN+rVV10": [11.0, 12.4, "at once"], "rev-vdW-DF2": [12.3, "at once", "at once"], "optB88-vdW": [8.3, 10.2, 11.5], "spread": [4.0, null, null]}}}}, "Si₃N₄": "It wasn't calculated, since this layer isn't shown to stay at any of these temperatures, by any of the methods."}, "comparison": {"about": "These are calculated steps on ideal slabs, and no forecast of whether or where a film grows, even where the methods agree. A rule that we built on such steps called 22 of 50 published cases of selective deposition rightly (44%), where always saying “no selectivity” gets 25. What follows comes from the same states as the rates above. The precursor's uptake is how often an empty site gains it for at least a second. Where the bound molecule stays that long, every collision is assumed to count, less any that a calculated saddle before that state turns back. Otherwise it's the collisions times the chance of its likeliest reaction that leaves its central atom there. It has a range where a product can fall back or carry that atom off, or where the whole molecule, if it ignored its neighbours, would fill most sites but leaves within a second, as the further step that uses that state up takes a second or no time. Where r²SCAN+rVV10 has a by-product leave within that second, its calculated exit is the further step, and gives no range. By our own criterion the inhibitor stays where a lone molecule takes the layer's form within 100 s at 100 Pa, and then can't return to the gas within a second. A form that loses an H to a metal, or an acidic one to a bare metallic nitride's N or a metal's adsorbed O (whose hop to the metal is assumed), stays instead unless it's over 0.2 eV uphill in free energy, with that H adsorbed or gone as H₂ at 0.1 Pa, and always where we lack the H's energy. The layer is then taken to be complete, unless heat removes one of its molecules, or takes one over the top of a scission on a metal (other than a β hydrogen's), within a second, which may only thin it, and the precursor then has no rate. Nor has it where a form that wouldn't last crosses such a top, or loses one of two fragments other than H, sooner than it returns to the gas. Otherwise, where no form stays the surface is taken to be clean, though a few molecules may still break there, and where only another form does, whose layer wasn't calculated, the precursor has no rate. A layer is full by our own cut-off on what a further molecule gains, and a missing molecule's site is as it was before the inhibitor came. Further bonds, cross-links and reactions of a molecule's leftover ligands are left out, and only a few sorts of loss were searched. A form that has given off a by-product is assumed not to return, though on a hydroxylated oxide it might, by taking a neighbouring OH's proton.", "the_inhibitor's_fate": {"TiN(100)": {"note": "These leave out a possible way of decomposing, which wasn't searched.", "r²SCAN+rVV10": ["stays", "stays", "stays"], "rev-vdW-DF2": ["stays", "stays", "stays"], "optB88-vdW": ["stays", "stays", "stays"]}, "Si₃N₄": {"r²SCAN+rVV10": ["reacts too slowly to stay", "reacts too slowly to stay", "reacts too slowly to stay"], "rev-vdW-DF2": ["reacts too slowly to stay", "reacts too slowly to stay", "reacts too slowly to stay"], "optB88-vdW": ["reacts too slowly to stay", "reacts too slowly to stay", "reacts too slowly to stay"], "HSE06-D3(BJ)": ["reacts too slowly to stay", "reacts too slowly to stay", "reacts too slowly to stay"], "ωB97M-V": ["reacts too slowly to stay", "reacts too slowly to stay", "reacts too slowly to stay"]}}, "log10_of_the_precursor's_uptake_on_TiN(100)_over_that_on_Si₃N₄": {"without the inhibitor": {"r²SCAN+rVV10": ["16.6 to 21.8", "13.5 to 17.7", "11.4 to 15.0"], "rev-vdW-DF2": ["14.8 to 18.7", "12.1 to 15.2", "10.2 to 12.9"], "optB88-vdW": ["14.2 to 17.1", "11.6 to 13.9", "9.8 to 11.8"], "spread": [4.7, 3.8, 3.2]}}, "at_250_C": {"the inhibitor": "By r²SCAN+rVV10, on TiN(100) the inhibitor stays, and on Si₃N₄ it reacts too slowly to stay. On TiN(100) the layer's form lasts only if the H that it loses is carried off. On TiN(100) the layer may decompose far sooner than calculated, by a scission that wasn't searched. On TiN(100) no rate is given for the layer's loss by H₂. On Si₃N₄ the inhibitor would react in about 10^3.6 s, so a longer dose or a slightly lower barrier would leave some of it.", "without the inhibitor": "By r²SCAN+rVV10, on TiN(100) the precursor is taken up by reacting (Ru(EtCp)₂ → C₁₄H₁₇Ru* + H*, by C–H scission, on the face's metal atoms), at about 10^-3 s⁻¹, or at about 10^1 s⁻¹ if the product of another path (Ru(EtCp)₂ → C₁₄H₁₇Ru* + H*, by C–H scission, with the H going to the face's N), which can fall back, is used up at once. On TiN(100) that holds only if the H that it loses doesn't return. On Si₃N₄ the precursor is taken up by reacting (N–H* + Ru(EtCp)₂ → N–Ru(EtCp)* + EtCpH), at under 10^-10 s⁻¹. On Si₃N₄ part of that reaction's way has no calculated top, so the rate may be too high. On Si₃N₄ that reaction may have an easier way than the one that is given, so the rate may be too low. Its calculated uptake is at least tenfold faster on TiN(100) by all 3 methods."}}, "run_times": {"about": "Measured hours of all the calculations that this pair draws on, most of which other records share. A card is a GPU.", "programs": ["dft", "dft", "PET-MAD-S 1.6.0", "dft-python", "simple-dftd3 1.7"], "r²SCAN+rVV10": {"core_hours": 3090.16, "card_hours": 0.33}, "rev-vdW-DF2": {"core_hours": 223.17}, "optB88-vdW": {"core_hours": 238.64}, "HSE06-D3(BJ)": {"core_hours": 26.88, "card_hours": 0.04}, "ωB97M-V": {"core_hours": 69.53, "card_hours": 0.07}, "searches, and other runs": {"core_hours": 949.12, "card_hours": 0.23}}}